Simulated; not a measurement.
{"formula": "Ba3PtO6", "space_group": "C2/m", "property": "relaxed structure and formation energy", "method": {"name": "r²SCAN", "program": "our DFT code", "known_error": "On oxides and halides in our tests, it missed measured formation enthalpies by 0.07 eV per atom and volumes by 1% on average. Its competing phases and elements may have used any of our builds. Put on one zero, their energies agreed within 0.13 meV per atom in nine of ten, but about one magnetic run in fifty ended in another state."}, "notes": ["The values with spin–orbit coupling rest on a further run, with no atom moved and the spins started along c. All the others leave it out. In our tests on six compounds, our DFT code and VASP differed by 0.01 eV per atom on average in the coupling's effect on the formation energy.", "The hull is built from a list of measured and predicted phases of these elements, in the same method. Most of those were relaxed by a learned potential and then loosely by DFT, which in a few left the potential's cell as it was.", "In our tests the cohesive energies of 22 transition metals missed by 0.4 eV per atom on average, and a compound carries its elements' errors in proportion.", "The states at the Fermi level are averaged over about 0.1 eV.", "A label such as Ba1 counts that element's sites, in the structure's order.", "The formation energy is relative to bcc Ba, fcc Pt and O₂ molecules.", "Its two gaps alone don't show whether spin–orbit coupling has inverted the bands.", "Without a U, r²SCAN can turn an insulating oxide or halide with moments into a metal.", "The magnetic orders were compared without spin–orbit coupling, which is strong on Pt, and can change which is lowest.", "r²SCAN can give a metal moments that are too large, or that the real one lacks, and can choose the wrong order."], "caution": "Some of these results are doubtful; see the notes after them.", "values": {"formation_energy_eV_per_atom": -2.02, "energy_above_hull_meV_per_atom": 61, "cohesive_energy_eV_per_atom": 4.9, "band_gap_eV": 0.0, "states_at_fermi_level_per_eV_per_atom": 0.43, "unenhanced_sommerfeld_coefficient_mJ_per_K2_per_mol_of_atoms": 1.01, "density_g_per_cm3": 6.93, "volume_Å3_per_atom": 16.86, "magnetic_order": "ferromagnetic", "kind_of_order_is_decided_in_this_method": true, "net_moment_μB_per_formula_unit": 2.0, "formation_energy_with_spin_orbit_eV_per_atom": -2.043, "band_gap_with_spin_orbit_eV": 0.1, "dimensions_of_bonding": 3, "is_polar": false, "nearest_neighbours_Å": {"Pt–O": 1.94, "Ba–O": 2.54}, "neighbours": {"Ba1": "6 O (4 at 2.54 and 2 at 2.57 Å) [BaO₆ octahedron, angles 81 to 99°]", "Ba2": "9 O at 2.69 to 3.30 Å [3 more O at 3.62 to 3.73 Å]", "Pt": "6 O (2 at 1.94 and 4 at 1.96 Å) [PtO₆ octahedron]", "O1": "1 Pt at 1.94 Å and 4 Ba (1 at 2.57, 1 at 2.79 and 2 at 3.11 Å)", "O2": "1 Pt at 1.96 Å and 4 Ba (3 at 2.54 to 2.79 and 1 at 3.30 Å)"}, "shortest_distances_of_other_pairs_Å": {"Ba–Pt": 3.69, "Ba–Ba": 3.76}, "lowest_mixture_of_other_formulas": [{"formula": "Ba5Pt2O9", "space_group": "P321", "share_of_atoms": 0.533, "formation_energy_eV_per_atom": -2.183, "structure_is_from": "the Materials Project"}, {"formula": "BaO2", "space_group": "I4/mmm", "share_of_atoms": 0.3, "formation_energy_eV_per_atom": -2.087, "structure_is_from": "the Materials Project"}, {"formula": "BaPtO3", "space_group": "P6_3cm", "share_of_atoms": 0.167, "formation_energy_eV_per_atom": -1.738, "structure_is_by_analogy": true}], "energy_above_that_mixture_meV_per_atom": 61}, "structure": {"cell": {"a": 10.468, "b": 6.074, "c": 6.35, "beta": 123.38}, "sites": [["Ba", "2a", 0, 0, 0], ["Ba", "4i", 0.2395, 0, 0.7247], ["Pt", "2d", 0, 0.5, 0.5], ["O", "4i", 0.2915, 0, 0.2058], ["O", "8j", 0.0535, 0.2724, 0.3421]], "relaxed_in": "r²SCAN", "before_relaxation": {"source": "a calculated one from the Alexandria database", "space_group": "P2_1/c", "cell": {"a": 6.293, "b": 6.304, "c": 10.704, "beta": 124.02}, "sites": [["Ba", "2a", 0, 0, 0], ["Ba", "4e", 0.2681, 0.037, 0.7535], ["Pt", "2d", 0.5, 0, 0.5], ["O", "4e", 0.1999, 0.0263, 0.2879], ["O", "4e", 0.3016, 0.6903, 0.047], ["O", "4e", 0.3731, 0.249, 0.054]]}}, "notes_on_the_results": {"notes": ["DFT reaches this structure both by itself and after a learned potential has taken the relaxation's first steps. No distortion of lower symmetry was looked for, except any that an order of spins or orbitals brings, so the crystal may be unstable against one.", "In a separate calculation of its elastic constants at 0 K, a strain lowered the structure's energy, so it came out mechanically unstable. These values are for it undistorted.", "The crystal's relaxation began in space group P2_1/c with 20 atoms in the primitive cell, and ended within 0.03 Å of the higher symmetry of space group C2/m.", "Through its 6 O, Ba1 shares faces with 2 Ba, edges with 6 Ba, and corners with 6 Pt. Through its 9 O, Ba2 shares faces with 2 Ba and 2 Pt, edges with 7 Ba and 1 Pt, and corners with 6 Ba and 1 Pt. Through its 6 O, Pt shares faces with 4 Ba, edges with 2 Ba, and corners with 8 Ba.", "No other structure of this formula was found to lie lower.", "By the formula's charges, its Pt has four 5d electrons, and in an octahedron spin–orbit coupling usually leaves such an ion with no moment (J = 0). So the real crystal may well have no moments on Pt, and no order of them. In our tests K₂OsBr₆ and Ba₂YIrO₆ kept their moments even with the coupling, though both are really non-magnetic (Warzanowski et al., doi:10.1103/PhysRevB.108.125120, 2023; and Hammerath et al., arXiv:1707.06027, 2017)."]}, "run_times": {"relaxation_and_ground_state": ["The learned potential PET-MAD, first guess at the structure, which DFT may not use (20 atoms): 13 s on 4 vCPUs (AMD EPYC).", "Our DFT code, r²SCAN single point, 2 runs (20 atoms, spin-polarised): 29 s (24 k-points) and 33 s (36 k-points) on 4 vCPUs.", "Our DFT code, r²SCAN single point, 14 runs (light settings): from 8 s (20 atoms, 90 k-points) to 49 s (20 atoms, 90 k-points, spin-polarised) on 16 vCPUs (AMD EPYC), summing to 5.5 min.", "Our DFT code, r²SCAN single point (10 atoms, 8×8×8 k-mesh, spin-polarised): 4 s on one H100 GPU.", "Our DFT code, r²SCAN relaxation, 11 runs (spin-polarised): from 30 s (20 atoms, 48 k-points, 8 steps) to 5.1 min (80 atoms, 36 k-points, 7 steps) on 16 vCPUs, summing to 21 min.", "Our DFT code, r²SCAN relaxation (20 atoms, 256 k-points, spin-polarised, 2 steps): 4 s on one H100 GPU.", "Our DFT code, r²SCAN single point with band energies, 3 runs (10 atoms, 8×8×8 k-mesh, spin-polarised): from 14 s (bands at 24 k-points) to 22 s (bands at 400 k-points) on 16 vCPUs (AMD EPYC), summing to 57 s.", "Our DFT code, r²SCAN single point with density of states (10 atoms, 5×5×5 k-mesh, 10×10×10 k-mesh for the density of states, spin-polarised): 22 s on 16 vCPUs (AMD EPYC).", "Our DFT code, r²SCAN+SOC single point with density of states (10 atoms, 5×5×5 k-mesh, 10×10×10 k-mesh for the density of states): 3.5 min on 16 vCPUs (AMD EPYC).", "Our DFT code, r²SCAN+SOC single point with band energies, 2 runs (10 atoms, 5×5×5 k-mesh): 3.5 min (bands at 19 k-points) and 16 min (with a search for the band edges over many further k-points) on 4 vCPUs.", "Together these used 9.7 vCPU-hours and 8 s of an H100."]}}